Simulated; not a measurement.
{"formula": "Bi2ZnPdO6", "space_group": "R3", "property": "Seebeck coefficient against doping and temperature", "of": {"carriers": "electrons"}, "method": {"name": "Boltzmann equation at a constant relaxation time, on r²SCAN's bands with spin–orbit coupling", "program": "The DFT code and BoltzTraP2 26.3.1", "known_error": "In our tests on 18 doped crystals with gaps under 1 eV in r²SCAN, it missed 76 measured coefficients by 24 μV/K in the median, and nine in ten by under 100."}, "notes": ["BoltzTraP2 interpolated the bands from 349 k-points that symmetry leaves distinct, and misses further points near the edges by about 1 meV.", "Each mass is that of one parabolic band with as many electrons and the same conductivity or Seebeck coefficient. Those are of the electrons alone, and count the undoped crystal's own among them.", "The values without an axis are for grains of all orientations side by side.", "While one sign of carrier conducts, the coefficient depends on how the relaxation time changes with energy, and not on its length. The second set of values has scattering in proportion to the density of states, which in doped crystals missed measurements by more, nearly always falling short, and sometimes had the wrong sign.", "The highest power factor is sought among the dopings of 10¹⁷ to 10²¹ per cm³ that give the coefficient the carriers' own sign, and leave the Fermi level within 0.5 eV of the gap.", "Doping only moves the Fermi level in the static crystal's bands, which is crude at 10²¹ per cm³. Phonon drag and polarons are left out, and whether the crystal can be so doped or so heated isn't calculated.", "The remaining notes are on the crystal's structure and ground state.", "The gap of an oxide of Zn, Cd, In or tetravalent Sn in r²SCAN is often half the real one."], "caution": "Some of these results are doubtful; see the notes after them.", "values": {"net_doping_per_cm3": [1e+18, 1e+19, 1e+20, 1e+21], "seebeck_coefficient_microvolt_per_K": {"300 K": [-542, -345, -160, -44], "600 K": [-630, -434, -241, -84], "900 K": [-446, -470, -290, -116]}, "seebeck_coefficient_with_scattering_by_density_of_states_microvolt_per_K": {"300 K": [-492, -296, -119, -17], "600 K": [-578, -381, -190, -39], "900 K": [-518, -424, -234, -63]}, "seebeck_coefficient_by_axis_microvolt_per_K": {"a": {"300 K": [-540, -344, -159, -43], "600 K": [-628, -432, -239, -83], "900 K": [-466, -470, -288, -115]}, "c": {"300 K": [-544, -347, -163, -46], "600 K": [-632, -437, -244, -87], "900 K": [-407, -470, -294, -120]}}, "conductivity_over_relaxation_time_1e18_per_ohm_m_s": {"300 K": [0.04, 0.4, 4.0, 33], "600 K": [0.038, 0.37, 3.7, 31], "900 K": [0.11, 0.36, 3.3, 29]}, "conductivity_over_relaxation_time_by_axis_1e18_per_ohm_m_s": {"a": {"300 K": [0.042, 0.42, 4.1, 33], "600 K": [0.039, 0.38, 3.8, 31], "900 K": [0.11, 0.37, 3.4, 29]}, "c": {"300 K": [0.037, 0.37, 3.7, 32], "600 K": [0.036, 0.35, 3.5, 31], "900 K": [0.11, 0.35, 3.2, 28]}}, "undoped_seebeck_coefficient_microvolt_per_K": {"600 K": -543, "900 K": -396}, "undoped_seebeck_coefficient_with_scattering_by_density_of_states_microvolt_per_K": {"600 K": -770, "900 K": -526}, "undoped_seebeck_coefficient_by_axis_microvolt_per_K": {"a": {"600 K": -606, "900 K": -424}, "c": {"600 K": -423, "900 K": -342}}, "undoped_conductivity_over_relaxation_time_1e18_per_ohm_m_s": {"600 K": 0.0028, "900 K": 0.091}, "undoped_conductivity_over_relaxation_time_by_axis_1e18_per_ohm_m_s": {"a": {"600 K": 0.0028, "900 K": 0.09}, "c": {"600 K": 0.0029, "900 K": 0.092}}, "undoped_carriers_of_each_sign_per_cm3": {"600 K": 6.3e+16, "900 K": 2.3e+18}, "fermi_level_above_the_conduction_band_bottom_eV": {"300 K": [-0.1, -0.04, 0.04, 0.22], "600 K": [-0.25, -0.13, 0.0, 0.21], "900 K": [-0.35, -0.25, -0.07, 0.19]}, "conductivity_mass_in_electron_masses": {"300 K": [0.7, 0.7, 0.71, 0.86], "600 K": [0.75, 0.75, 0.77, 0.91], "900 K": [0.83, 0.83, 0.84, 0.99]}, "seebeck_mass_in_electron_masses": {"300 K": [1.5, 1.5, 1.5, 1.5], "600 K": [1.5, 1.5, 1.5, 1.5], "900 K": [1.5, 1.5, 1.5, 1.4]}, "highest_power_factor_over_relaxation_time_1e10_W_per_m_K2_s": {"300 K": 10, "600 K": 26, "900 K": 42}, "doping_at_that_power_factor_per_cm3": {"300 K": 1e+20, "600 K": 4e+20, "900 K": 5e+20}, "seebeck_coefficient_at_that_power_factor_microvolt_per_K": {"300 K": -137, "600 K": -146, "900 K": -158}, "gap_of_these_bands_eV": 0.9}, "structure": {"cell": {"a": 5.636, "c": 13.799}, "sites": [["Bi", "3a", 0, 0, 0], ["Bi", "3a", 0, 0, 0.4944], ["Zn", "3a", 0, 0, 0.226], ["Pd", "3a", 0, 0, 0.7133], ["O", "9b", 0.0989, 0.3493, 0.7865], ["O", "9b", 0.103, 0.7406, 0.2877]], "relaxed_in": "r²SCAN", "starting_structure": "a calculated one from the Alexandria database"}, "ground_state": {"method": "r²SCAN", "program": "dft", "energy_above_hull_meV_per_atom": 40, "magnetic_order": "none"}, "notes_on_the_results": {"notes": ["The undoped crystal's own electrons and holes change the coefficient by 10 μV/K or more up to 10¹⁹ per cm³ at 900 K, and the second set's often at heavier doping and lower temperature too. Those values hang on the gap, and on giving electrons and holes the same relaxation time. r²SCAN usually makes a gap too narrow. HSE06 gives these bands a gap of 1.74 eV.", "The bands have a gap of 0.90 eV, against a gap of 0.92 eV without spin–orbit coupling.", "Within 0.3 eV of their bottom, the conduction bands have minima at the zone-boundary point k = (0, 0.5, 1) (3 valleys). Here k is in the reciprocal axes of the conventional cell. Valleys with a barrier of under 15 meV between them count as one.", "The undoped values hang on the gap, and the coefficient above all on the assumption that electrons and holes have the same relaxation time. At 600 K they hold only for a perfect crystal, since a real one's defects can outnumber so few carriers. At 300 K the gap is too wide for the sums to give them."]}, "run_times": {"this_property": ["r²SCAN+SOC single point with band energies, 3 runs (10 atoms, 4×4×4 k-mesh): from 20 s (bands at 60 k-points) to 74 s (bands at 260 k-points) on 16 vCPUs (Intel Xeon), summing to 2.1 min.", "BoltzTraP2, band interpolation and Boltzmann transport (10 atoms, 12 bands, 349 irreducible k-points): 12 s on 4 vCPUs (AMD EPYC).", "BoltzTraP2, band interpolation and search for valleys (10 atoms, 12 bands, 349 irreducible k-points): 5 s on 4 vCPUs (AMD EPYC).", "Together these used 34 vCPU-minutes."]}}